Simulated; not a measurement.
{"formula": "RaSrSmCu3O6", "space_group": "P4mm", "property": "magnetic ground state among collinear orders", "method": {"name": "r²SCAN", "program": "our DFT code", "known_error": "On oxides and halides that come out as metals without a U in our tests, it told rightly whether a magnet has a net moment or is an antiferromagnet in 25 of 44, and gave moments to 32 of 38 that have no magnetic order."}, "notes": ["The moments are spins alone, and a site's is that within a sphere whose radius is about 0.4 of its atom's shortest bond.", "A label such as Cu2 counts that element's sites, in the structure's order.", "Nearly all the compounds of Ra from which the hull is built are copies of like elements' compounds, so a missing competing phase is likelier than usual.", "Sm is calculated as trivalent, with its 4f electrons held in the core, so their moment and levels are left out. Its PAW file is pslibrary's, regenerated with an added f projector that was set by agreement with VASP.", "r²SCAN binds monovalent Cu in oxides too weakly against divalent Cu and the metal, by about 0.1 eV for each Cu atom in our test against measurement. So it makes Cu₂O unstable against CuO and Cu, though the real one is stable.", "Without a U, r²SCAN can turn an insulating oxide or halide with moments into a metal.", "The runs with spin–orbit coupling and without it were VASP's, in r²SCAN, since our DFT code can't add it with our PAW files that hold 4f electrons in the core.", "r²SCAN can give a metal moments that are too large, or that the real one lacks, and can choose the wrong order."], "caution": "Some of these results are doubtful; see the notes after them.", "values": {"magnetic_order_without_4f_moments": "antiferromagnetic", "kind_of_order_is_decided_in_this_method": true, "net_moment_without_4f_moments_μB_per_formula_unit": 0.0, "site_moments_without_4f_moments_μB": {"Cu2": [0.51, -0.51], "Cu3": [0.47, -0.47]}, "list_of_orders": [{"order": "the ground state's order (spins opposed in all of the Cu2–Cu3 pairs at 3.31 Å, all of the Cu2–Cu2 pairs at 3.85 Å, all of the Cu3–Cu3 pairs at 3.85 Å and none of the Cu2–Cu3 pairs at 8.68 Å)", "energy_meV_per_magnetic_atom": -64}, {"order": "spins opposed in none of the Cu2–Cu3 pairs at 3.31 Å, all of the Cu2–Cu2 pairs at 3.85 Å, all of the Cu3–Cu3 pairs at 3.85 Å and none of the Cu2–Cu3 pairs at 8.68 Å", "energy_meV_per_magnetic_atom": -59}, {"order": "spins opposed in none of the Cu2–Cu3 pairs at 3.31 Å, all of the Cu2–Cu2 pairs at 3.85 Å, all of the Cu3–Cu3 pairs at 3.85 Å and all of the Cu2–Cu3 pairs at 8.68 Å", "energy_meV_per_magnetic_atom": -59}, {"order": "parallel spins (0.1 μB on Cu)", "energy_meV_per_magnetic_atom": 0}]}, "structure": {"cell": {"a": 3.855, "c": 11.962}, "sites": [["Ra", "1a", 0, 0, 0], ["Sr", "1a", 0, 0, 0.3893], ["Sm", "1a", 0, 0, 0.6806], ["Cu", "1b", 0.5, 0.5, 0.2009], ["Cu", "1b", 0.5, 0.5, 0.5386], ["Cu", "1b", 0.5, 0.5, 0.816], ["O", "1b", 0.5, 0.5, 0.0506], ["O", "1b", 0.5, 0.5, 0.3506], ["O", "2c", 0.5, 0, 0.5537], ["O", "2c", 0.5, 0, 0.8047]], "relaxed_in": "r²SCAN", "starting_structure": "a guess, made by putting other elements into another crystal's structure, with its cell estimated from like compounds, by learned potentials and a fit to DFT's volumes"}, "ground_state": {"method": "r²SCAN", "program": "our DFT code", "energy_above_hull_meV_per_atom": 17}, "notes_on_the_results": {"notes": ["By their coarse meshes of k-points, the list's energies can be several meV off.", "Spins are opposed in all of the Cu2–Cu3 pairs at 3.32 Å and in all of the Cu2–Cu2 pairs at 3.85 Å. The pairs that O bridges at over 140° are Cu–O–Cu at 3.85 Å (169 to 172°), all opposed.", "This is the lowest state found from 11 collinear starts. The list's distances and energies, per magnetic atom, are from rougher runs with fewer k-points, on the structure relaxed from parallel spins. With the two compared states relaxed and with the full k-points, this state lies 58 meV per magnetic atom below the state without moments. The list leaves out further states, from −35 up. The atoms that count as magnetic here are 2/3 of the Cu.", "Its bands and formation energy have no values with spin–orbit coupling, since the run with it ended with other moments than the run without, which may or may not be the coupling's doing.", "The sizes of their spin moments in μB with the coupling, and in brackets without it, are: Cu 0.01 (0.00 to 0.51)."]}}